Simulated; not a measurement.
{"formula": "C2H8Cl3CuN", "space_group": "C2/c", "property": "Bader charges", "method": {"name": "r²SCAN+rVV10, with Bader's analysis of the density", "program": "our DFT code", "known_error": "In our tests on over 100 crystals, our DFT code's and VASP's mean charges of an element differed by 0.01 e in the median, and by about 0.3 e at most, in perchlorates, where our DFT code's match a calculation with all the electrons."}, "notes": ["Sites are numbered by element in the order of the structure's list, and are given only where an element's atoms differ by 0.05 e or more.", "A Bader charge is not an oxidation state: in a salt it's usually smaller, and in an alloy it also counts how the atoms share the space.", "Our own script averages the atoms' charges, and gives any maximum of the density on a bond between two like atoms of a non-metal or metalloid to those atoms.", "The remaining notes are on the crystal's structure and ground state.", "r²SCAN binds monovalent Cu in halides too weakly against divalent Cu and the metal, by 0.3 to 0.5 eV for each Cu atom in our tests against measurement. So it makes the real CuCl, CuBr and CuI unstable, and halides with less Cu too stable.", "Without a U, the gap in r²SCAN+rVV10 of a compound with moments on an open d shell can be several times too narrow.", "r²SCAN+rVV10 can choose the wrong magnetic order, or give one to a crystal that really has none."], "structure": {"cell": {"a": 17.649, "b": 8.186, "c": 11.769, "beta": 125.47}, "sites": [["N", "8f", 0.1406, 0.0265, 0.2639], ["H", "8f", 0.0829, 0.0232, 0.1619], ["H", "8f", 0.0981, 0.1733, 0.8271], ["H", "8f", 0.1239, 0.1043, 0.3154], ["H", "8f", 0.1634, 0.2244, 0.7608], ["H", "8f", 0.1999, 0.2088, 0.2148], ["H", "8f", 0.2221, 0.3887, 0.6206], ["H", "8f", 0.2204, 0.1346, 0.9309], ["H", "8f", 0.2404, 0.007, 0.2208], ["Cu", "8f", 0.0347, 0.3803, 0.4208], ["C", "8f", 0.1569, 0.1389, 0.8253], ["C", "8f", 0.221, 0.0931, 0.2703], ["Cl", "8f", 0.0477, 0.3495, 0.9835], ["Cl", "8f", 0.075, 0.113, 0.4604], ["Cl", "8f", 0.1195, 0.4196, 0.3328]], "relaxed_in": "r²SCAN+rVV10", "starting_structure": "a calculated one from the Materials Project"}, "values": {"mean_charges_e": {"N": -1.11, "H": 0.18, "Cu": 0.99, "C": 0.26, "Cl": -0.6}, "charges_of_unlike_sites_e": {"H1": 0.48, "H2": 0.09, "H3": 0.48, "H4": 0.07, "H5": 0.08, "H6": 0.07, "H7": 0.06, "H8": 0.08, "Cl1": -0.55, "Cl2": -0.64, "Cl3": -0.62}, "mean_basin_volumes_Å3": {"N": 10.3, "H": 5.4, "Cu": 11.7, "C": 9.6, "Cl": 29.5}}, "ground_state": {"method": "r²SCAN+rVV10", "program": "our DFT code", "energy_above_hull_meV_per_atom": 62, "magnetic_order": "antiferromagnetic"}, "run_times": {"this_property": ["Our DFT code, r²SCAN+rVV10 single point with Bader charges (120 atoms, 50 k-points, spin-polarised): 13 min on 16 vCPUs (AMD EPYC)."]}}